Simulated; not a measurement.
{"formula": "Sr2MgPd3Ge4", "space_group": "P-4m2", "property": "orbital make-up of the electronic states", "method": {"name": "r²SCAN, with Löwdin's projections of the states", "program": "our DFT code", "known_error": "In our tests on 61 crystals, our DFT code and VASP agreed within 0.05 eV on a centre and 1 point on a share nine times in ten, but another choice of orbitals often changes a share by 10 to 60% of itself, and typically moves a centre by 0.1 eV, or by 0.3 for an early metal's d and 0.7 for a metal's p."}, "notes": ["Our DFT code projects the states on free atoms' orbitals, made orthogonal by Löwdin's method, and our own script averages over energy, so counts and shares are approximate.", "A shell's centre is the mean energy of the middle 80% of its filled states, over all its element's atoms, and its marks are the means around their 10% and 90% points. Its count includes its share of the bonds, so a formally empty shell has one too.", "Energies are from the Fermi level, and states are counted down to −12 eV, or −17 for Ge 4s and Ge 4p. A shell may have gaps between its marks, so its centre is a mean and needn't be a level. Weight in a distant band can pull a mark far out, and the centre too.", "Densities of states are of both spins, and are converged to about 5%, except beside narrow peaks and in dips. Those at the Fermi level are averaged over about 0.1 eV, so beside a steep edge they take in its tail.", "The rest of the states lies in shells that aren't named, such as most elements' outer s, or in no orbital, as between the atoms. Most metals' empty p shells aren't projected on, so their neighbours' counts and shares take in part of that weight.", "The empty d shell of Sr is projected on for the shares, and not for the counts.", "The d shell of Sr is wide enough to take in part of the neighbours' states, so its weight at the Fermi level can be too high."], "structure": {"cell": {"a": 4.38, "c": 10.651}, "sites": [["Sr", "2g", 0, 0.5, 0.2566], ["Mg", "1a", 0, 0, 0], ["Pd", "1b", 0.5, 0.5, 0], ["Pd", "2g", 0, 0.5, 0.6202], ["Ge", "1c", 0.5, 0.5, 0.5], ["Ge", "1d", 0, 0, 0.5], ["Ge", "2g", 0, 0.5, 0.858]], "relaxed_in": "r²SCAN", "starting_structure": "a calculated one from the Alexandria database"}, "values": {"filled_shells": {"Pd 4d": {"electrons_per_atom": 9.3, "centre_eV": -3.4, "lower_mark_eV": -4.8, "upper_mark_eV": -1.8}, "Ge 4s": {"electrons_per_atom": 1.6, "centre_eV": -8.44, "lower_mark_eV": -10.1, "upper_mark_eV": -2.9}, "Ge 4p": {"electrons_per_atom": 3.2, "centre_eV": -2.59, "lower_mark_eV": -5.2, "upper_mark_eV": -0.4}}, "states_at_the_fermi_level_per_eV_per_atom": 0.48, "mean_states_per_eV_per_atom_in_ranges_from_the_fermi_level": {"−1.5 to 0 eV": 0.56, "−0.3 to 0 eV": 0.48, "0 to 0.3 eV": 0.45, "0 to 1.5 eV": 0.34}, "shares_at_the_fermi_level_percent": {"Ge 4p": 51, "Pd 4d": 20, "Sr 4d": 17, "Ge 4s": 5, "the rest": 7}, "states_at_the_fermi_level_per_eV_per_atom_of_its_element": {"Sr 4d": 0.41, "Pd 4d": 0.32, "Ge 4s": 0.064, "Ge 4p": 0.61}}, "ground_state": {"method": "r²SCAN", "program": "our DFT code", "energy_above_hull_meV_per_atom": 55, "magnetic_order": "none"}, "notes_on_the_results": {"notes": ["Within 1.5 eV of the Fermi level the density of states, per eV and atom and averaged over about 0.1 eV, is highest (0.63) at −0.45 eV. Within 1.5 eV of the Fermi level it is lowest (0.28) at +0.90 eV."]}, "run_times": {"this_property": ["Our DFT code, r²SCAN single point with density of states, 2 runs (10 atoms, 256 k-points, 1,575-point k-mesh for the density of states): 32 to 33 s each on 16 vCPUs (AMD EPYC).", "Of these, the runs added for the analysis of the shells (methods run: r²SCAN) used 8.8 vCPU-minutes.", "Of these, the runs added for the analysis of the Fermi level (methods run: r²SCAN) used 8.5 vCPU-minutes.", "A calculation may also rest on runs that weren't added for it."]}}